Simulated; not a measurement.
{"formula": "MgFeP2O7", "space_group": "P-1", "property": "orbital make-up of the electronic states", "method": {"name": "r²SCAN+U (U = 2.5 eV on Fe), with Löwdin's projections of the states", "program": "our DFT code", "known_error": "In our tests on eleven compounds of Cr to Ni, VASP's U, which acts on other orbitals than our DFT code's, gave the d states 1 to 9 points more of the valence edge, in one made the lowest empty state another band's, and moved the d states' centre up by up to 0.4 eV and the anion's p down by up to 0.6 in the five where those were compared, while another choice of orbitals often changes a share by 10 to 60% of itself."}, "notes": ["Our DFT code projects the states on free atoms' orbitals, made orthogonal by Löwdin's method, and our own script averages over energy, so counts and shares are approximate.", "A shell's centre is the mean energy of the middle 80% of its filled states, over all its element's atoms, and its marks are the means around their 10% and 90% points. Its count includes its share of the bonds, so a formally empty shell has one too.", "Energies are from the valence-band top, and states are counted down to −12 eV. A shell may have gaps between its marks, so its centre is a mean and needn't be a level. Weight in a distant band can pull a mark far out, and the centre too.", "The U lowers the filled states of the shell that it acts on and raises the empty ones, so these figures depend on its size.", "The shares of the highest filled and the lowest empty state are means over any states that are degenerate with them. Those within 0.3 eV can differ, since a flatter band nearby can outweigh that state.", "The rest of the states lies in shells that aren't named, such as most elements' outer s, or in no orbital, as between the atoms. At the lowest empty state it is so large that the named shells are a poor description. Most metals' empty p shells aren't projected on, so their neighbours' counts and shares take in part of that weight.", "The remaining notes are on the crystal's structure and ground state.", "In our tests on oxides, the gap in r²SCAN with a U missed measured ones by 0.5 eV on average, and was about as often too wide as too narrow.", "r²SCAN+U can choose the wrong magnetic order, or give one to a crystal that really has none."], "caution": "Some of these results are doubtful; see the notes after them.", "structure": {"cell": {"a": 6.145, "b": 6.7, "c": 7.012, "alpha": 77.73, "beta": 64.78, "gamma": 79.95}, "sites": [["Mg", "2i", 0.1946, 0.1619, 0.3814], ["Fe", "2i", 0.4091, 0.3073, 0.6968], ["P", "2i", 0.1426, 0.635, 0.195], ["P", "2i", 0.2661, 0.8195, 0.7435], ["O", "2i", 0.0949, 0.9242, 0.6394], ["O", "2i", 0.0954, 0.7547, 0.9871], ["O", "2i", 0.1123, 0.3299, 0.629], ["O", "2i", 0.2169, 0.4137, 0.167], ["O", "2i", 0.3204, 0.7485, 0.2164], ["O", "2i", 0.4041, 0.6287, 0.6467], ["O", "2i", 0.4455, 0.9607, 0.7274]], "relaxed_in": "r²SCAN+U (U = 2.5 eV on Fe)", "starting_structure": "a calculated one from the Materials Project"}, "values": {"filled_shells": {"Fe 3d": {"electrons_per_atom": 6.2, "centre_eV": -3.16, "lower_mark_eV": -6.0, "upper_mark_eV": -0.3}, "P 3p": {"electrons_per_atom": 1.1, "centre_eV": -6.9, "lower_mark_eV": -10.4, "upper_mark_eV": -3.9}, "O 2p": {"electrons_per_atom": 5.1, "centre_eV": -4.54, "lower_mark_eV": -8.1, "upper_mark_eV": -2.1}}, "shares_within_0.3_eV_of_the_valence_band_top_percent": {"Fe 3d": 94, "O 2p": 5, "the rest": 1}, "shares_within_0.3_eV_of_the_conduction_band_bottom_percent": {"Fe 3d": 90, "O 2p": 3, "P 3p": 1, "the rest": 6}, "shares_of_the_highest_filled_state_percent": {"Fe 3d": 94, "O 2p": 5}, "shares_of_the_lowest_empty_state_percent": {"Fe 3d": 54, "O 2p": 3, "P 3p": 1, "the rest": 42}}, "ground_state": {"method": "r²SCAN+U", "program": "our DFT code", "energy_above_hull_meV_per_atom": 31, "magnetic_order": "antiferromagnetic"}, "notes_on_the_results": {"notes": ["What a shell has below the lowest energy that is counted, as in the 2s bands of N, O and F, is left out, so its count can be short. That limit may run through a band here, so the marks and centres of P 3p may depend on it.", "The remaining notes are on the crystal's structure and ground state.", "The crystal lies 31 meV per atom above another structure of this formula, one from the Materials Project in space group P-1 too but with its atoms arranged differently.", "The electrons with a U may settle in several states, and this is the lowest that a search found in this cell."]}, "run_times": {"this_property": ["Our DFT code, r²SCAN+U single point with density of states (44 atoms, 48 k-points, 432-point k-mesh for the density of states, spin-polarised): 7.8 min on 16 vCPUs (AMD EPYC)."]}}